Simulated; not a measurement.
{"formula": "La3ZnGaSe7", "space_group": "P6_3", "property": "point defect", "of": {"defect": "Mg on Ga's site"}, "method": {"name": "HSE06 supercell at one k-point, with the atoms held where r²SCAN+rVV10 left them after a search in PBEsol, and corrected for its size", "program": "VASP 6.6.1, with our DFT code for the band gap and the permittivities, and pydefect 0.10.1 for the correction", "known_error": "Only two deep acceptors' levels were checked, which were 0.06 and 0.13 eV deeper than measured; it binds localised holes less deeply than our study in r²SCAN, by up to 2 eV in the widest gaps."}, "notes": ["Charges from +1 to −1 were calculated, in a supercell of 48 atoms whose images lie 10.6 Å apart. There, at one mean-value k-point, away from Γ, VASP relaxed ten defect structures with PBEsol, and then, with r²SCAN+rVV10, the best at each charge that the defect held. A relaxation stops, often at its first step in the second functional, once it is predicted to gain under 4 meV more in the first or 8 meV in the second, and that gain is counted. One that runs out of steps may have up to 50 meV left. The size correction (after Kumagai and Oba) uses a static permittivity of 15.5 to 16.6 by axis.", "Only the nearest neighbours are listed, so longer bonds may be left out.", "The remaining notes are on the crystal's structure and ground state.", "The gap in r²SCAN+rVV10 is typically 20 to 30% too narrow, by our tests."], "caution": "Some of these results are doubtful; see the notes after them.", "structure": {"cell": {"a": 10.616, "c": 6.366}, "sites": [["La", "6c", 0.1458, 0.3744, 0], ["Zn", "2a", 0, 0, 0.4359], ["Ga", "2b", "1/3", "2/3", 0.5872], ["Se", "2b", "1/3", "2/3", 0.2146], ["Se", "6c", 0.0934, 0.5736, 0.7328], ["Se", "6c", 0.1007, 0.2547, 0.4677]], "relaxed_in": "r²SCAN+rVV10", "starting_structure": "a guess, made by putting other elements into another crystal's structure, and relaxing or resizing it with learned potentials"}, "values": {"host_band_gap_eV": 2.45, "stable_charges": [0, -1], "further_charges_may_be_stable": true, "transition_levels": [{"charges": "0/-1", "above_valence_band_eV": 0.07, "below_conduction_band_eV": 2.38}]}, "ground_state": {"method": "r²SCAN+rVV10", "program": "our DFT code", "energy_above_hull_meV_per_atom": 0, "magnetic_order": "none"}, "notes_on_the_results": {"notes": ["VASP then ran HSE06 on three of the defect's structures and on the perfect cell, with the atoms held. Those are the states that were stable in r²SCAN or might become so, and the hybrid hasn't tested any other charge. The valence-band top is the perfect cell's highest level, moved by r²SCAN's step from its k-point to the true top, and the gap of 2.5 eV is HSE06's by our DFT code.", "As the Fermi level rises through the gap, the defect's charge goes from 0 to −1. (0/−1) lies 0.07 eV above the valence-band top and 2.38 eV below the conduction-band bottom. No positive state was found to be stable in the gap (but no starting structure put a second hole into the first one's distortion).", "Counting from the valence-band top, the study from r²SCAN+rVV10's energies, in the same gap, has (0/−1) at 0.20 eV. That study's energy at a charge of 0 isn't plain r²SCAN's, whose self-interaction tends to spread a carrier. The trapped hole's energy is taken from its orbital, as calculated in the same structure without that carrier.", "At a charge of −1, it has 4 Se at 2.46 to 2.53 Å, where Ga had 4 Se at 2.37 to 2.41 Å. At a charge of 0, with one unpaired electron and 67% of the atoms' spin on two Se, it has 4 Se at 2.46 to 2.72 Å, where Ga had 4 Se at 2.37 to 2.41 Å.", "Much of the conduction-band bottom lies on La, whose 4f levels r²SCAN+rVV10 misplaces, so the defect's levels are less sure than usual.", "HSE06 often makes so wide a gap too narrow, by a few tenths of an eV or, in the widest, by over 2 eV, so levels may lie further from one edge or both than is given, and one just inside the true gap may be missed."]}, "run_times": {"this_property": ["Our DFT code, r²SCAN single point (24 atoms, 36 k-points): 31 s on 4 vCPUs (AMD EPYC).", "Our DFT code, r²SCAN single point (24 atoms, 96 k-points): 16 s on 16 vCPUs (AMD EPYC).", "Our DFT code, r²SCAN single point with band energies, 2 runs (24 atoms, 36 k-points): 29 s (bands at 37 k-points) and 53 s (bands at 55 k-points) on 16 vCPUs (AMD EPYC).", "Our DFT code, r²SCAN single point with band energies, 2 runs (24 atoms): 40 s (36 k-points, bands at 6 k-points) and 63 s (45 k-points, bands at 4 k-points) on 4 vCPUs.", "Our DFT code, HSE06 single point with band energies (24 atoms, 36 k-points, bands at 3 k-points): 8.3 min on 32 vCPUs (Intel Xeon).", "Our DFT code, r²SCAN DFPT Γ-point phonons, permittivity and Born charges with their ground state (24 atoms, 45 k-points, further k-points of its own for the field's response): 7.8 min on 16 vCPUs (Intel Xeon).", "pydefect, finite-size charge corrections, 17 runs: 2 to 4 s each on 4 vCPUs (AMD EPYC), summing to 41 s.", "Its runs, timed or not, include those on the perfect crystal, and the semilocal search for the defect's structures."]}}